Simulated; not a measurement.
{"fragment": "AlCl", "formula": "AlCl", "face": "Ni₂Al₃(10-11)", "about": "Part of a network of reactions for the thermal atomic layer deposition of Ni2Al3 on itself. The slab was cut from the crystal at rev-vdW-DF2's lattice (a = 4.023, c = 4.895 Å), and is 8.5 Å thick, with its lowest 56% of atoms held and Al outermost. In rev-vdW-DF2 it had the lowest surface energy of 27 endings of 9 low-index faces that aren't polar, each in its smallest cell, at chemical potentials midway between those of the film's equilibria with its two neighbouring solids. In rev-vdW-DF2's tests of this slab with Cl, CO and an adatom, a finer k-mesh than the energies' moved an energy of adsorption by up to 0.01 eV (0.9%), a wider cell (where the site was the same) by 0.01 eV (0.9%), and more held layers by 0.04 eV (2.9%), where the percentages are of those energies' mean size.", "method": "Plane-wave PAW DFT. rev-vdW-DF2 made the structures and vibrations, from starts that learned potentials proposed, and r²SCAN+rVV10, optB88-vdW and RPBE are single points on those structures. optB88-vdW is close kin to rev-vdW-DF2, so their agreement shows little, and RPBE has no dispersion, so it binds large fragments too weakly. A star marks what is adsorbed. Each fragment is alone in its cell on a clean face, where a film that grows is crowded and rough. Energies are electronic, with no zero-point energy unless they say so. The slab is Al60Ni30, with its lowest 50 atoms held, in a cell of 1.21 nm² by 25 Å, with a dipole correction. Its k-mesh is 2×2 shifted for structures and 3×3 for energies, which are extrapolated from a Gaussian smearing of 0.2 eV. Each energy had a search for lower electronic states. rev-vdW-DF2's also tested for a magnet, and the other methods have spin only where it found one. Free molecules and solids were relaxed in rev-vdW-DF2 too, in cells and meshes of their own, and each method has one cutoff for them and the slab. Atoms count as bonded within 1.22 times the sum of their covalent radii plus 0.1 Å, and hollows of different stacking aren't told apart. Wavenumbers are with the slab held still, so by the reduced mass the stretch of a bond to one of its atoms is too low, by up to about half where that atom is much the lighter.", "search": "The learned potential PET-MAD relaxed 40 starts, which were made by docking it at random sites. It then tried 16 changes to the lowest. Another learned potential relaxed 48 more starts. DFT relaxed 4 of the proposed structures.", "known_errors": ["Against 9 binding energies of H, O and small molecules on Ru, Rh and Ir, derived from measurements, the mean absolute error was 0.33 eV (29% of the mean size) in rev-vdW-DF2, 0.49 (43%) in r²SCAN+rVV10, 0.33 (29%) in optB88-vdW and 0.29 (25%) in RPBE. In rev-vdW-DF2, all of them were too strong. RPBE's error is mostly that of NH₃ and two alkanes, which it binds too weakly or not at all. In rev-vdW-DF2, 7 differences between them of over 0.2 eV (0.61 on average) were 25% off, and 100% had the right sign. So rev-vdW-DF2 missed our pass mark (0.2 eV and 25%, with differences under 50% off and 85% right in sign). Trends between faces are barely tested. No measured case had a halogen, a precursor or a large ligand, or was on Mo or a compound.", "In all 26 whole reactions that were checked against tabulated enthalpies (of metal halides, carbonyls and RuO₄), all four methods put the way from the gaseous precursor to the film too far uphill, by a mean 1.6 to 1.9 eV a molecule (47% to 57% of the mean size). Their spread doesn't show this error, and how it's shared among the steps is unknown.", "A random 75 early fragments were searched again, about three times as hard and from another seed. In rev-vdW-DF2 that found a state over 0.1 eV lower (3% of a mean formation energy) in 6 of them, by at most 0.8 eV. The larger ones among them had had about 50 to 65 starts on PET-MAD, where later ones have 112."], "adsorption_energy_eV": {"reaction": "AlCl(g) → AlCl*", "rev-vdW-DF2": -2.21, "r²SCAN+rVV10": -2.6, "optB88-vdW": -2.19, "RPBE": -2.11, "range": "0.49 eV, 22% of their mean size (0.41 eV without RPBE)", "signs": "agree"}, "formation_energy_eV": {"reaction": "Al(solid) + HCl(g) → AlCl* + 0.5 H2(g)", "rev-vdW-DF2": -1.83, "r²SCAN+rVV10": -1.83, "optB88-vdW": -1.99, "RPBE": -1.77, "range": "0.22 eV, 12% of their mean size (0.16 eV without RPBE)", "signs": "agree"}, "desorption": {"about": "Whole, by detailed balance with an ideal gas, assuming that every collision sticks with no barrier, on 15 sites a nm². It may react sooner. The adsorbate's atoms vibrate harmonically on a rigid slab, with imaginary modes and those under 50 cm⁻¹ raised to that, which understates the entropy of what is loosely bound.", "°C": [200, 300, 400], "rev-vdW-DF2_zero_point_change_on_adsorbing_eV": 0.04, "free_energy_of_adsorption_at_10_Pa_eV": {"rev-vdW-DF2": [-1.04, -0.81, -0.57], "r²SCAN+rVV10": [-1.43, -1.2, -0.96], "optB88-vdW": [-1.02, -0.78, -0.55], "RPBE": [-0.94, -0.7, -0.47]}, "log10_rate_constant_per_s": {"rev-vdW-DF2": [-7.1, -3.1, -0.4], "r²SCAN+rVV10": [-11.2, -6.5, -3.3], "optB88-vdW": [-6.8, -2.9, -0.2], "RPBE": [-6.0, -2.2, 0.4], "range": [5.2, 4.3, 3.7], "range_without_RPBE": [4.4, 3.6, 3.1]}}, "in_rev-vdW-DF2": {"bonded": "Al to 4 Al", "bonds_to_the_slab_Å": {"Al1–Al(s)": [2.66, 2.68, 2.68, 2.75]}, "own_bonds_Å": {"Al1–Cl2": 2.14}, "bader_charge_e": -0.21, "bader_charges_e": {"Al1": 0.62, "Cl2": -0.83}, "work_function_eV": {"clean": 3.87, "with_it": 4.76}, "largest_move_of_a_slab_atom_Å": 0.44, "wavenumbers_cm-1": "43 46 158 172 178 502", "poses_and_their_eV_above_it_on_the_structures_mesh": [["Al to 4 Al", 0.0], ["Al to 4 Al", 0.11], ["Al to 4 Al; Cl to 1 Al", 0.33], ["Al to 3 Al; Cl to 1 Al", 0.37]], "structure_Å": "Al1 0.00 0.00 2.01; Cl2 0.21 0.35 4.11; Al(s) 0.97 1.62 0.01; Al(s) -1.01 -1.70 0.23; Al(s) -1.66 1.02 0.17; Al(s) 1.68 -0.98 0.17"}, "run_times": ["a search for a fragment's poses with the learned potential PET-MAD (92 atoms): 206 s on 16 vCPUs (Intel Xeon).", "relaxations with a learned potential, and not DFT (92 atoms): 5 s on one shared H100.", "rev-vdW-DF2 relaxation of a slab, 5 runs (90 to 92 atoms): 31 to 65 s each on 16 vCPUs (AMD EPYC).", "rev-vdW-DF2 single point on a slab, with a search for lower electronic states, 3 runs (90 to 92 atoms): 43 to 650 s each on 16 vCPUs (AMD EPYC, Intel Xeon).", "r²SCAN+rVV10 single point on a slab, with a search for lower electronic states, 2 runs (90 to 92 atoms): 135 to 199 s each on 16 vCPUs (AMD EPYC, Intel Xeon).", "optB88-vdW single point on a slab, with a search for lower electronic states, 2 runs (90 to 92 atoms): 32 s each on 16 vCPUs (AMD EPYC).", "RPBE single point on a slab, with a search for lower electronic states, 2 runs (90 to 92 atoms): 35 to 42 s each on 16 vCPUs (AMD EPYC).", "rev-vdW-DF2 force constants of an adsorbate by finite differences in the DFT code (92 atoms): 138 s on 16 vCPUs (AMD EPYC)."]}